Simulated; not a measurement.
{"series": "infrared bands: on hydroxylated monoclinic HfO₂(-111), with 2.3 terminal OH and 2.3 bridging OH per nm²: MF₆ binds at O–H and loses F as HF", "what_changes": "the central atom M", "about": "These values are gathered from the members' own records, and the series may have further members that aren't given here. A pair of members is compared in the methods that have both. The methods disagree on it if two put it in opposite orders, each by more than any stated margin, and it's otherwise too close to tell if one is within that margin. Signs are counted likewise. A percentage is null where the mean size is within the margin. Agreement between methods doesn't show that they're right.", "quantities": [{"quantity": "the harmonic wavenumber of the highest heavy-atom stretch of O on M, after the step, in cm⁻¹", "methods_and_checks": ["Plane-wave PAW DFT on slabs in VASP 6.6.1, with each method's force constants at its own minimum, for the atoms around the named group alone. In the quantity's name, M stands for an added group's central atom, A for one of the face's own atoms other than C, N, O or a chalcogen, and Hal for a halogen. A mean is over r²SCAN+rVV10's modes of that motion, by our code's assignment, whatever their phase or intensity, so neither it nor a highest mode need be where a member's band peaks. The other methods' modes are matched to those. Anharmonicity, which these values lack, lowers a stretch of H by about 4%, or more if it's hydrogen-bonded. Against 27 measured bands of groups on oxides and nitrides, mostly as powders or films, r²SCAN+rVV10's wavenumbers (with anharmonicity for stretches of H, and otherwise harmonic) are a median 1.5% off, or 27 cm⁻¹, with 11 too high. 25 are within 6%, and the worst is 9% off. Of 24 differences of 20 cm⁻¹ or more between like bands, 19 have the right sign, and their median error is 60%. 2 more measured bands couldn't be matched with a calculated one. 1 hadn't finished, and couldn't turn the verdict. That missed our marks, which were a median of 2.5%, nine in ten within 6%, four signs in five, and differences to 50%."], "members": [{"member": "Mo", "note": "Here it's the highest heavy-atom stretch of O on Mo. Its own record lists a doubt.", "r²SCAN+rVV10": 1014.0, "rev-vdW-DF2": 975.0, "PBEsol": 983.0}, {"member": "W", "note": "Here it's the highest heavy-atom stretch of O on W. Its own record lists a doubt.", "r²SCAN+rVV10": 999.0, "rev-vdW-DF2": 964.0, "PBEsol": 970.0}], "agreement": {"margin": 10.0, "all methods": {"on_each_member's_sign": {"agree": 2, "disagree": 0}, "on_each_pair's_order": {"agree": 1, "disagree": 0}}, "rev-vdW-DF2 against r²SCAN+rVV10": {"on_each_member's_sign": {"agree": 2, "disagree": 0}, "on_each_pair's_order": {"agree": 1, "disagree": 0}, "mean_difference": -37.0, "mean_absolute_difference_as_percent_of_the_mean_size": 3.7, "mean_absolute_difference_in_changes_between_members_as_percent_of_their_mean_size": 26.7}, "PBEsol against r²SCAN+rVV10": {"on_each_member's_sign": {"agree": 2, "disagree": 0}, "on_each_pair's_order": {"agree": 1, "disagree": 0}, "mean_difference": -30.0, "mean_absolute_difference_as_percent_of_the_mean_size": 3.0, "mean_absolute_difference_in_changes_between_members_as_percent_of_their_mean_size": 13.3}}}, {"quantity": "the harmonic wavenumber of the highest heavy-atom stretch of Hal on M, after the step, in cm⁻¹", "methods_and_checks": ["Plane-wave PAW DFT on slabs in VASP 6.6.1, with each method's force constants at its own minimum, for the atoms around the named group alone. In the quantity's name, M stands for an added group's central atom, A for one of the face's own atoms other than C, N, O or a chalcogen, and Hal for a halogen. A mean is over r²SCAN+rVV10's modes of that motion, by our code's assignment, whatever their phase or intensity, so neither it nor a highest mode need be where a member's band peaks. The other methods' modes are matched to those. Anharmonicity, which these values lack, lowers a stretch of H by about 4%, or more if it's hydrogen-bonded. Against 27 measured bands of groups on oxides and nitrides, mostly as powders or films, r²SCAN+rVV10's wavenumbers (with anharmonicity for stretches of H, and otherwise harmonic) are a median 1.5% off, or 27 cm⁻¹, with 11 too high. 25 are within 6%, and the worst is 9% off. Of 24 differences of 20 cm⁻¹ or more between like bands, 19 have the right sign, and their median error is 60%. 2 more measured bands couldn't be matched with a calculated one. 1 hadn't finished, and couldn't turn the verdict. That missed our marks, which were a median of 2.5%, nine in ten within 6%, four signs in five, and differences to 50%."], "members": [{"member": "Mo", "note": "Here it's the highest heavy-atom stretch of F on Mo. Its own record lists a doubt.", "r²SCAN+rVV10": 701.0, "rev-vdW-DF2": 676.0, "PBEsol": 692.0}, {"member": "W", "note": "Here it's the highest heavy-atom stretch of F on W. Its own record lists a doubt.", "r²SCAN+rVV10": 710.0, "rev-vdW-DF2": 685.0, "PBEsol": 700.0}], "agreement": {"margin": 10.0, "all methods": {"on_each_member's_sign": {"agree": 2, "disagree": 0}, "on_each_pair's_order": {"agree": 0, "disagree": 0, "too_close_to_tell": 1}}, "rev-vdW-DF2 against r²SCAN+rVV10": {"on_each_member's_sign": {"agree": 2, "disagree": 0}, "on_each_pair's_order": {"agree": 0, "disagree": 0, "too_close_to_tell": 1}, "mean_difference": -25.0, "mean_absolute_difference_as_percent_of_the_mean_size": 3.5, "mean_absolute_difference_in_changes_between_members_as_percent_of_their_mean_size": null}, "PBEsol against r²SCAN+rVV10": {"on_each_member's_sign": {"agree": 2, "disagree": 0}, "on_each_pair's_order": {"agree": 0, "disagree": 0, "too_close_to_tell": 1}, "mean_difference": -9.5, "mean_absolute_difference_as_percent_of_the_mean_size": 1.3, "mean_absolute_difference_in_changes_between_members_as_percent_of_their_mean_size": null}}}]}